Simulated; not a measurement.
{"formula": "Y4Ga2O9", "space_group": "P2_1/c", "property": "phonon spectrum", "method": {"name": "harmonic phonons by finite displacements in r²SCAN", "program": "The DFT code for the forces and phonopy 4.13 for the interpolation, with our own scripts for the force constants and sums", "known_error": "In our tests of r²SCAN on insulators without moments, the highest optical frequency at Γ, without any longitudinal shift, was typically 1.3% from the measured one (91 crystals) and the entropy at 298 K 1.2% (62), with nine in ten within about 6 and 4%, but one soft polar mode was 30% too low."}, "notes": ["The force constants are from frozen waves at 8 distinct wavevectors, on a superlattice that is at least 14 Å across.", "The LO–TO splitting is from Born charges and ε∞ found by perturbation theory with r²SCAN.", "The sums over the modes are given whether or not the crystal survives to each temperature, and leave out anharmonicity and thermal expansion.", "An instability between the calculated wavevectors could be missed, as could a weak one to a uniform strain.", "The Debye temperature is that of a Debye spectrum with the same mean frequency, and can lie far from the usual one, which rests on the sound waves.", "The dispersion's lines are in the reciprocal axes of the conventional cell, and run from Γ up to the wave that doubles the primitive cell. A point with * is interpolated, which is least sure for the lowest branches, and can make a real mode imaginary. At ζ = 0 the longitudinal modes have their shift for that direction. Only the lowest and the highest modes are listed, and … stands for the rest.", "Wavevectors q are in the reciprocal axes of the conventional cell.", "The remaining notes are on the crystal's structure and ground state.", "The gap in r²SCAN is typically 20 to 30% too narrow, by our tests."], "values": {"has_imaginary_modes": false, "highest_frequency_cm-1": 812, "optical_frequencies_at_gamma_cm-1": [72, 81, 83, 89, 89, 95, 99, 100, 101, 106, 109, 113, 114, 114, 117, 121, 121, 125, 127, 128, 129, 132, 135, 135, 138, 141, 141, 147, 149, 151, 152, 153, 154, 156, 158, 160, 162, 166, 170, 171, 172, 175, 177, 178, 180, 182, 186, 191, 192, 201, 205, 205, 212, 215, 218, 218, 222, 222, 225, 230, 231, 233, 236, 237, 243, 245, 246, 246, 248, 248, 250, 259, 261, 262, 263, 266, 272, 276, 282, 282, 284, 285, 290, 295, 296, 300, 303, 306, 307, 308, 309, 311, 313, 315, 317, 319, 319, 327, 335, 345, 346, 347, 352, 352, 353, 354, 355, 358, 361, 361, 363, 366, 368, 371, 371, 372, 378, 380, 381, 386, 389, 390, 390, 391, 394, 404, 415, 415, 418, 419, 421, 423, 436, 441, 455, 472, 476, 477, 483, 491, 492, 493, 505, 513, 518, 524, 530, 533, 554, 606, 610, 620, 623, 636, 636, 649, 656, 664, 664, 666, 678, 689, 690, 692, 699, 702, 725, 731, 739, 741, 744, 750, 761, 801, 804, 804, 807], "frequencies_at_zone_boundary_cm-1": {"q = (0, 0, 1/2)": [51, 51, 52, 52, 76, 76, 93, 93, 100, 100, 101, 101, 107, 107, 113, 113, 115, 115, 120, 120, 122, 122, 128, 128, 132, 132, 135, 135, 140, 140, 145, 145, 149, 149, 151, 151, 158, 158, 162, 162, 169, 169, 171, 171, 173, 173, 183, 183, 184, 184, 194, 194, 200, 200, 210, 210, 218, 218, 223, 223, 226, 226, 231, 231, 235, 235, 240, 240, 245, 245, 249, 249, 250, 250, 256, 256, 266, 266, 274, 274, 283, 283, 285, 285, 290, 290, 293, 293, 303, 303, 304, 304, 307, 307, 314, 314, 323, 323, 325, 325, 336, 336, 343, 343, 348, 348, 354, 354, 356, 356, 357, 357, 363, 363, 367, 367, 371, 371, 378, 378, 382, 382, 386, 386, 394, 394, 398, 398, 411, 411, 418, 418, 422, 422, 434, 434, 462, 462, 474, 474, 484, 484, 492, 492, 504, 504, 517, 517, 530, 530, 553, 553, 608, 608, 621, 621, 638, 638, 650, 650, 664, 664, 677, 677, 691, 691, 700, 700, 729, 729, 736, 736, 740, 740, 760, 760, 802, 802, 805, 805], "q = (0, 1/2, 0)": [51, 51, 56, 56, 78, 78, 91, 91, 95, 95, 97, 97, 106, 106, 110, 110, 112, 112, 117, 117, 130, 130, 134, 134, 138, 138, 140, 140, 144, 144, 146, 146, 150, 150, 151, 151, 156, 156, 159, 159, 165, 165, 168, 168, 175, 175, 180, 180, 184, 184, 188, 188, 205, 205, 211, 211, 218, 218, 222, 222, 224, 224, 229, 229, 234, 234, 245, 245, 246, 246, 250, 250, 252, 252, 256, 256, 264, 264, 271, 271, 279, 279, 288, 288, 290, 290, 296, 296, 299, 299, 306, 306, 311, 311, 314, 314, 316, 316, 326, 326, 334, 334, 340, 340, 348, 348, 354, 354, 358, 358, 360, 360, 364, 364, 367, 367, 373, 373, 377, 377, 380, 380, 385, 385, 390, 390, 402, 402, 412, 412, 415, 415, 429, 429, 432, 432, 464, 464, 474, 474, 485, 485, 492, 492, 503, 503, 516, 516, 528, 528, 547, 547, 615, 615, 618, 618, 648, 648, 651, 651, 661, 661, 685, 685, 689, 689, 697, 697, 724, 724, 729, 729, 747, 747, 762, 762, 802, 802, 805, 805], "q = (0, 1/2, 1/2)": [61, 61, 67, 67, 74, 74, 83, 83, 91, 91, 104, 104, 106, 106, 108, 108, 114, 114, 125, 125, 126, 126, 134, 134, 135, 135, 140, 140, 144, 144, 148, 148, 149, 149, 152, 152, 153, 153, 162, 162, 163, 163, 170, 170, 176, 176, 177, 177, 179, 179, 190, 190, 198, 198, 206, 206, 215, 215, 218, 218, 229, 229, 231, 231, 235, 235, 243, 243, 249, 249, 250, 250, 254, 254, 259, 259, 267, 267, 274, 274, 281, 281, 284, 284, 293, 293, 294, 294, 298, 298, 301, 301, 312, 312, 312, 312, 321, 321, 326, 326, 339, 339, 341, 341, 349, 349, 355, 355, 356, 356, 359, 359, 362, 362, 366, 366, 372, 372, 380, 380, 381, 381, 385, 385, 390, 390, 398, 398, 408, 408, 421, 421, 426, 426, 431, 431, 471, 471, 471, 471, 481, 481, 487, 487, 509, 509, 515, 515, 534, 534, 546, 546, 613, 613, 616, 616, 648, 648, 651, 651, 666, 666, 680, 680, 690, 690, 694, 694, 723, 723, 732, 732, 745, 745, 763, 763, 804, 804, 804, 804], "q = (1/2, 0, 0)": [71, 79, 80, 82, 87, 89, 90, 91, 94, 98, 100, 101, 102, 103, 104, 109, 112, 114, 122, 122, 129, 130, 132, 136, 137, 137, 140, 140, 143, 145, 148, 152, 152, 154, 157, 158, 161, 162, 162, 167, 170, 171, 176, 177, 178, 180, 180, 185, 186, 188, 190, 194, 199, 200, 202, 207, 211, 214, 220, 221, 223, 225, 227, 230, 230, 233, 234, 238, 242, 242, 243, 245, 246, 247, 250, 253, 255, 259, 260, 262, 269, 270, 275, 280, 284, 285, 287, 294, 296, 299, 307, 311, 313, 318, 320, 320, 324, 328, 329, 332, 335, 336, 340, 346, 353, 353, 355, 356, 357, 359, 361, 366, 366, 368, 369, 370, 372, 372, 372, 377, 380, 380, 385, 394, 399, 401, 401, 405, 406, 409, 412, 415, 422, 424, 425, 436, 457, 470, 472, 476, 482, 486, 496, 498, 507, 509, 514, 523, 532, 533, 535, 551, 610, 618, 628, 628, 638, 642, 651, 664, 668, 680, 682, 689, 689, 695, 697, 699, 711, 714, 716, 718, 737, 740, 746, 756, 806, 808, 808, 812], "q = (1/2, 1/2, 0)": [76, 76, 82, 82, 87, 87, 89, 89, 93, 93, 96, 96, 100, 100, 105, 105, 114, 114, 117, 117, 126, 126, 135, 135, 141, 141, 145, 145, 146, 146, 153, 153, 157, 157, 159, 159, 160, 160, 168, 168, 171, 171, 176, 176, 179, 179, 188, 188, 191, 191, 194, 194, 201, 201, 206, 206, 212, 212, 216, 216, 219, 219, 224, 224, 230, 230, 236, 236, 238, 238, 241, 241, 250, 250, 251, 251, 258, 258, 264, 264, 269, 269, 273, 273, 285, 285, 291, 291, 300, 300, 306, 306, 317, 317, 323, 323, 326, 326, 330, 330, 335, 335, 346, 346, 352, 352, 356, 356, 360, 360, 365, 365, 366, 366, 369, 369, 369, 369, 378, 378, 379, 379, 384, 384, 394, 394, 404, 404, 413, 413, 415, 415, 425, 425, 434, 434, 465, 465, 470, 470, 481, 481, 488, 488, 514, 514, 519, 519, 530, 530, 545, 545, 621, 621, 622, 622, 650, 650, 658, 658, 665, 665, 686, 686, 687, 687, 702, 702, 709, 709, 718, 718, 738, 738, 752, 752, 806, 806, 810, 810], "q = (1/2, 0, 1/2)": [80, 80, 81, 81, 87, 87, 92, 92, 94, 94, 98, 98, 101, 101, 109, 109, 120, 120, 124, 124, 127, 127, 133, 133, 135, 135, 141, 141, 142, 142, 147, 147, 151, 151, 158, 158, 161, 161, 164, 164, 171, 171, 172, 172, 177, 177, 183, 183, 190, 190, 196, 196, 198, 198, 207, 207, 210, 210, 217, 217, 222, 222, 229, 229, 231, 231, 236, 236, 240, 240, 248, 248, 251, 251, 254, 254, 257, 257, 264, 264, 271, 271, 274, 274, 282, 282, 290, 290, 295, 295, 314, 314, 315, 315, 321, 321, 324, 324, 328, 328, 336, 336, 340, 340, 355, 355, 356, 356, 358, 358, 364, 364, 366, 366, 369, 369, 371, 371, 378, 378, 381, 381, 387, 387, 400, 400, 402, 402, 405, 405, 415, 415, 424, 424, 432, 432, 469, 469, 477, 477, 479, 479, 492, 492, 511, 511, 521, 521, 524, 524, 549, 549, 612, 612, 631, 631, 638, 638, 668, 668, 670, 670, 684, 684, 690, 690, 697, 697, 710, 710, 714, 714, 741, 741, 751, 751, 807, 807, 810, 810], "q = (1/2, 1/2, 1/2)": [81, 81, 84, 84, 85, 85, 89, 89, 93, 93, 96, 96, 100, 100, 104, 104, 115, 115, 116, 116, 126, 126, 128, 128, 138, 138, 146, 146, 150, 150, 154, 154, 155, 155, 159, 159, 166, 166, 166, 166, 170, 170, 175, 175, 182, 182, 185, 185, 190, 190, 191, 191, 201, 201, 204, 204, 212, 212, 215, 215, 218, 218, 224, 224, 230, 230, 233, 233, 242, 242, 243, 243, 248, 248, 254, 254, 261, 261, 263, 263, 270, 270, 280, 280, 283, 283, 290, 290, 292, 292, 305, 305, 317, 317, 321, 321, 324, 324, 334, 334, 338, 338, 345, 345, 352, 352, 354, 354, 362, 362, 363, 363, 366, 366, 371, 371, 374, 374, 375, 375, 377, 377, 384, 384, 396, 396, 401, 401, 411, 411, 420, 420, 422, 422, 436, 436, 470, 470, 470, 470, 481, 481, 488, 488, 512, 512, 517, 517, 528, 528, 547, 547, 614, 614, 629, 629, 652, 652, 657, 657, 669, 669, 685, 685, 692, 692, 698, 698, 709, 709, 711, 711, 746, 746, 749, 749, 807, 807, 810, 810]}, "dispersion_cm-1": {"(ζ, 0, 0)": {"ζ = 0": [0, 0, 0, 72, 81, 83, 89, 89, 95, 99, 101, 103, 106, 109, 113, 114, 114, "…", 761, 803, 804, 804, 807], "ζ = 1/4*": [40, 44, 75, 78, 79, 86, 88, 93, 95, 98, 102, 103, 104, 110, 112, "…", 760, 804, 806, 808, 808], "ζ = 1/2": [71, 79, 80, 82, 87, 89, 90, 91, 94, 98, 100, 101, 102, 103, 104, "…", 756, 806, 807, 808, 812]}, "(0, ζ, 0)": {"ζ = 0": [0, 0, 0, 72, 81, 83, 89, 90, 95, 100, 100, 101, 106, 109, 113, 114, 114, "…", 772, 801, 803, 804, 807], "ζ = 1/4*": [27, 29, 50, 69, 79, 79, 84, 90, 94, 96, 99, 101, 106, 109, 110, "…", 769, 801, 803, 804, 806], "ζ = 1/2": [51, 51, 56, 56, 78, 78, 91, 91, 95, 95, 97, 97, 106, 106, 110, 110, 112, 112, 117, 117, 130, 130, 134, 134, 138, 138, 140, 140, 144, 144, "…", 729, 729, 747, 747, 762, 762, 802, 802, 805, 805]}, "(0, 0, ζ)": {"ζ = 0": [0, 0, 0, 72, 81, 83, 89, 89, 95, 99, 101, 103, 106, 109, 113, 114, 117, "…", 761, 801, 803, 804, 807], "ζ = 1/4*": [27, 27, 48, 69, 72, 81, 86, 94, 96, 100, 102, 103, 107, 108, 109, "…", 761, 802, 803, 804, 806], "ζ = 1/2": [51, 51, 52, 52, 76, 76, 93, 93, 100, 100, 101, 101, 107, 107, 113, 113, 115, 115, 120, 120, 122, 122, 128, 128, 132, 132, 135, 135, 140, 140, "…", 736, 736, 740, 740, 760, 760, 802, 802, 805, 805]}}, "density_of_states": {"bin_width_cm-1": 50, "percent_of_modes": [0, 6, 12, 11, 11, 9, 9, 12, 5, 4, 4, 0, 3, 5, 4, 1, 2]}, "mean_frequency_cm-1": 338, "mean_frequency_by_element_cm-1": {"Y": 184, "Ga": 261, "O": 424}, "debye_temperature_of_the_mean_frequency_K": 649, "widest_gap_cm-1": 51, "branch_groups": [{"branches": 136, "range_cm-1": [0, 441], "kinetic_energy_percent": {"O": 50, "Y": 35, "Ga": 16}}, {"branches": 16, "range_cm-1": [449, 555], "kinetic_energy_percent": {"O": 93}}, {"branches": 24, "range_cm-1": [606, 772], "kinetic_energy_percent": {"O": 90}}, {"branches": 4, "range_cm-1": [801, 812], "kinetic_energy_percent": {"O": 96}}], "zero_point_energy_meV_per_atom": 63.0, "vibrational_free_energy_meV_per_atom": {"50 K": 63, "100 K": 61, "200 K": 52, "298 K": 35, "600 K": -55, "1000 K": -229}, "vibrational_entropy_J_per_K_mol_atoms": {"50 K": 1.1, "100 K": 4.9, "200 K": 13.3, "298 K": 20.4, "600 K": 35.5, "1000 K": 47.7}, "isochoric_heat_capacity_J_per_K_mol_atoms": {"50 K": 2.9, "100 K": 8.4, "200 K": 15.9, "298 K": 19.6, "600 K": 23.3, "1000 K": 24.3}, "isochoric_specific_heat_at_298_K_J_per_g_K": 0.459, "mean_on_site_force_constant_N_per_m": {"Y": 220, "Ga": 399, "O": 202}, "rms_displacement_along_one_axis_at_298_K_Å": {"Y": 0.069, "Ga": 0.066, "O": 0.085}, "rms_displacement_along_one_axis_at_0_K_Å": {"Y": 0.036, "Ga": 0.036, "O": 0.057}, "rms_displacement_by_axis_at_298_K_Å": {"Y": {"a": 0.066, "b": 0.068, "c": 0.074}, "Ga": {"a": 0.07, "b": 0.066, "c": 0.065}, "O": {"a": 0.083, "b": 0.082, "c": 0.09}}}, "structure": {"cell": {"a": 7.359, "b": 10.535, "c": 11.307, "beta": 107.87}, "sites": [["Y", "4e", 0.0841, 0.115, 0.4095], ["Y", "4e", 0.236, 0.6183, 0.7201], ["Y", "4e", 0.2741, 0.1001, 0.7995], ["Y", "4e", 0.4079, 0.6309, 0.058], ["Ga", "4e", 0.0851, 0.6729, 0.3914], ["Ga", "4e", 0.4463, 0.1678, 0.1209], ["O", "4e", 0.0251, 0.5149, 0.3266], ["O", "4e", 0.0351, 0.2345, 0.7478], ["O", "4e", 0.1179, 0.7393, 0.5455], ["O", "4e", 0.1882, 0.0058, 0.6052], ["O", "4e", 0.3136, 0.2356, 0.9719], ["O", "4e", 0.3213, 0.7315, 0.387], ["O", "4e", 0.3342, 0.0009, 0.3915], ["O", "4e", 0.4333, -0.0018, 0.141], ["O", "4e", 0.4783, 0.2467, 0.7688]], "relaxed_in": "r²SCAN", "starting_structure": "a calculated one from the Materials Project"}, "ground_state": {"method": "r²SCAN", "program": "dft", "energy_above_hull_meV_per_atom": 29, "magnetic_order": "none"}, "notes_on_the_results": {"notes": ["The optical frequencies at Γ are without the shift of the longitudinal modes, which takes none above the highest.", "The zone's boundary is listed only where a wave doubles the cell. The softest mode there has 55% of its kinetic energy on Y, 24% on Ga and 21% on O."]}, "run_times": {"this_property": ["r²SCAN single point, 413 runs: from 12 s (60 atoms, 16 k-points) to 99 s (120 atoms, 8 k-points) on 16 vCPUs, summing to 4.2 h.", "r²SCAN DFPT permittivity and Born charges with their ground state (60 atoms, 12 k-points, further k-points of its own for the field's response): 83 s on 16 vCPUs (AMD EPYC).", "phonopy, phonon spectrum and thermal properties from given force constants (60 atoms): 29 s on 4 vCPUs (AMD EPYC).", "phonopy, phonon density of states from given force constants (60 atoms): 9 s on 4 vCPUs (AMD EPYC).", "phonopy, phonon dispersion from given force constants (60 atoms): 3 s on 4 vCPUs (AMD EPYC).", "Together these used 68 vCPU-hours."]}}